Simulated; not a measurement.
{"series": "Ions by the loss of X from Ge(OH)X2, in the gas", "what_changes": "the ligand X", "about": "These values are gathered from the members' own records, and the series may have further members that aren't given here. A pair of members is compared in the methods that have both. The methods disagree on it if two put it in opposite orders, each by more than any stated margin, and it's otherwise too close to tell if one is within that margin. Signs are counted likewise. A percentage is null where the mean size is within the margin. Agreement between methods doesn't show that they're right.", "quantities": [{"quantity": "the threshold at 0 K of dissociative attachment, with the electron on what is lost, in eV", "methods_and_checks": ["A threshold is the least energy that an electron has to bring for the parts at rest, with no barrier or resonance calculated, and a negative one means that the step gives out energy. Single points in PySCF, in a triple-zeta basis with diffuse functions (quadruple zeta for CCSD(T)), on ωB97X-D3(BJ) structures, with a shared spin–orbit shift and, unless the value is vertical, zero-point energy. A member may never have been made. Each ion has the lowest form that any start reached. Other isomers weren't searched for, and may lie lower. Thresholds of attachment aren't checked against measurements."], "members": [{"member": "e⁻ + GeH2(OH) → GeH(OH) + H⁻ (X = H)", "ωB97M-V": 0.97, "PBE0-D3(BJ)": 1.23, "r²SCAN-D4": 1.25, "B2GP-PLYP-D3(BJ)": 1.24, "CCSD(T)": 1.06}, {"member": "e⁻ + GeF2(OH) → GeF(OH) + F⁻ (X = F)", "ωB97M-V": -0.47, "PBE0-D3(BJ)": -0.28, "r²SCAN-D4": -0.14, "B2GP-PLYP-D3(BJ)": -0.41, "CCSD(T)": -0.39}, {"member": "e⁻ + GeCl2(OH) → GeCl(OH) + Cl⁻ (X = Cl)", "ωB97M-V": -1.82, "PBE0-D3(BJ)": -1.59, "r²SCAN-D4": -1.54, "B2GP-PLYP-D3(BJ)": -1.72, "CCSD(T)": -1.76}], "agreement": {"margin": 0.05, "all methods": {"on_each_member's_sign": {"agree": 3, "disagree": 0}, "on_each_pair's_order": {"agree": 3, "disagree": 0}}, "PBE0-D3(BJ) against ωB97M-V": {"on_each_member's_sign": {"agree": 3, "disagree": 0}, "on_each_pair's_order": {"agree": 3, "disagree": 0}, "mean_difference": 0.227, "mean_absolute_difference_as_percent_of_the_mean_size": 20.9, "mean_absolute_difference_in_changes_between_members_as_percent_of_their_mean_size": 2.5}, "r²SCAN-D4 against ωB97M-V": {"on_each_member's_sign": {"agree": 3, "disagree": 0}, "on_each_pair's_order": {"agree": 3, "disagree": 0}, "mean_difference": 0.297, "mean_absolute_difference_as_percent_of_the_mean_size": 27.3, "mean_absolute_difference_in_changes_between_members_as_percent_of_their_mean_size": 1.8}, "B2GP-PLYP-D3(BJ) against ωB97M-V": {"on_each_member's_sign": {"agree": 3, "disagree": 0}, "on_each_pair's_order": {"agree": 3, "disagree": 0}, "mean_difference": 0.143, "mean_absolute_difference_as_percent_of_the_mean_size": 13.2, "mean_absolute_difference_in_changes_between_members_as_percent_of_their_mean_size": 7.5}, "CCSD(T) against ωB97M-V": {"on_each_member's_sign": {"agree": 3, "disagree": 0}, "on_each_pair's_order": {"agree": 3, "disagree": 0}, "mean_difference": 0.0767, "mean_absolute_difference_as_percent_of_the_mean_size": 7.1, "mean_absolute_difference_in_changes_between_members_as_percent_of_their_mean_size": 1.1}}}, {"quantity": "the threshold at 0 K of dissociative ionisation, in eV", "methods_and_checks": ["A threshold is the least energy that an electron has to bring for the parts at rest, with no barrier or resonance calculated, and a negative one means that the step gives out energy. Single points in PySCF, in a triple-zeta basis with diffuse functions (quadruple zeta for CCSD(T)), on ωB97X-D3(BJ) structures, with a shared spin–orbit shift and, unless the value is vertical, zero-point energy. A member may never have been made. Each ion has the lowest form that any start reached. Other isomers weren't searched for, and may lie lower. The check that follows covers only the members that are marked as within it. On 16 measured thresholds of dissociative ionisation (of halomethanes, three hydrides and three carbonyls), ωB97M-V is off by a mean of 0.25 eV (2.1%), which passes the limit of 3% that was set beforehand, as do its trends."], "members": [{"member": "e⁻ + GeH2(OH) → GeH(OH)⁺ + H + 2 e⁻ (X = H)", "ωB97M-V": 10.74, "PBE0-D3(BJ)": 10.75, "r²SCAN-D4": 10.83, "B2GP-PLYP-D3(BJ)": 10.72, "CCSD(T)": 10.88}, {"member": "e⁻ + GeF2(OH) → GeF(OH)⁺ + F + 2 e⁻ (X = F)", "ωB97M-V": 13.46, "PBE0-D3(BJ)": 13.4, "r²SCAN-D4": 13.54, "B2GP-PLYP-D3(BJ)": 13.5, "CCSD(T)": 13.59}, {"member": "e⁻ + GeCl2(OH) → GeCl(OH)⁺ + Cl + 2 e⁻ (X = Cl)", "ωB97M-V": 11.77, "PBE0-D3(BJ)": 11.81, "r²SCAN-D4": 11.86, "B2GP-PLYP-D3(BJ)": 11.75, "CCSD(T)": 11.81}], "agreement": {"margin": 0.05, "all methods": {"on_each_member's_sign": {"agree": 3, "disagree": 0}, "on_each_pair's_order": {"agree": 3, "disagree": 0}}, "PBE0-D3(BJ) against ωB97M-V": {"on_each_member's_sign": {"agree": 3, "disagree": 0}, "on_each_pair's_order": {"agree": 3, "disagree": 0}, "mean_difference": -0.00333, "mean_absolute_difference_as_percent_of_the_mean_size": 0.3, "mean_absolute_difference_in_changes_between_members_as_percent_of_their_mean_size": 3.7}, "r²SCAN-D4 against ωB97M-V": {"on_each_member's_sign": {"agree": 3, "disagree": 0}, "on_each_pair's_order": {"agree": 3, "disagree": 0}, "mean_difference": 0.0867, "mean_absolute_difference_as_percent_of_the_mean_size": 0.7, "mean_absolute_difference_in_changes_between_members_as_percent_of_their_mean_size": 0.4}, "B2GP-PLYP-D3(BJ) against ωB97M-V": {"on_each_member's_sign": {"agree": 3, "disagree": 0}, "on_each_pair's_order": {"agree": 3, "disagree": 0}, "mean_difference": 0.0, "mean_absolute_difference_as_percent_of_the_mean_size": 0.2, "mean_absolute_difference_in_changes_between_members_as_percent_of_their_mean_size": 2.2}, "CCSD(T) against ωB97M-V": {"on_each_member's_sign": {"agree": 3, "disagree": 0}, "on_each_pair's_order": {"agree": 3, "disagree": 0}, "mean_difference": 0.103, "mean_absolute_difference_as_percent_of_the_mean_size": 0.9, "mean_absolute_difference_in_changes_between_members_as_percent_of_their_mean_size": 3.7}}}, {"quantity": "the threshold at 0 K of dissociative attachment, with the electron on what remains, in eV", "methods_and_checks": ["A threshold is the least energy that an electron has to bring for the parts at rest, with no barrier or resonance calculated, and a negative one means that the step gives out energy. Single points in PySCF, in a triple-zeta basis with diffuse functions (quadruple zeta for CCSD(T)), on ωB97X-D3(BJ) structures, with a shared spin–orbit shift and, unless the value is vertical, zero-point energy. A member may never have been made. Each ion has the lowest form that any start reached. Other isomers weren't searched for, and may lie lower. Thresholds of attachment aren't checked against measurements."], "members": [{"member": "e⁻ + GeH2(OH) → GeH(OH)⁻ + H (X = H)", "ωB97M-V": 1.21, "PBE0-D3(BJ)": 1.18, "r²SCAN-D4": 1.21, "B2GP-PLYP-D3(BJ)": 1.23, "CCSD(T)": 1.24}, {"member": "e⁻ + GeF2(OH) → GeF(OH)⁻ + F (X = F)", "ωB97M-V": 2.52, "PBE0-D3(BJ)": 2.48, "r²SCAN-D4": 2.64, "B2GP-PLYP-D3(BJ)": 2.58, "CCSD(T)": 2.59}, {"member": "e⁻ + GeCl2(OH) → GeCl(OH)⁻ + Cl (X = Cl)", "ωB97M-V": 1.02, "PBE0-D3(BJ)": 1.1, "r²SCAN-D4": 1.17, "B2GP-PLYP-D3(BJ)": 1.05, "CCSD(T)": 1.0}], "agreement": {"margin": 0.05, "all methods": {"on_each_member's_sign": {"agree": 3, "disagree": 0}, "on_each_pair's_order": {"agree": 2, "disagree": 0, "too_close_to_tell": 1}}, "PBE0-D3(BJ) against ωB97M-V": {"on_each_member's_sign": {"agree": 3, "disagree": 0}, "on_each_pair's_order": {"agree": 3, "disagree": 0}, "mean_difference": 0.00333, "mean_absolute_difference_as_percent_of_the_mean_size": 3.2, "mean_absolute_difference_in_changes_between_members_as_percent_of_their_mean_size": 8.0}, "r²SCAN-D4 against ωB97M-V": {"on_each_member's_sign": {"agree": 3, "disagree": 0}, "on_each_pair's_order": {"agree": 2, "disagree": 0, "too_close_to_tell": 1}, "mean_difference": 0.09, "mean_absolute_difference_as_percent_of_the_mean_size": 5.7, "mean_absolute_difference_in_changes_between_members_as_percent_of_their_mean_size": 10.0}, "B2GP-PLYP-D3(BJ) against ωB97M-V": {"on_each_member's_sign": {"agree": 3, "disagree": 0}, "on_each_pair's_order": {"agree": 3, "disagree": 0}, "mean_difference": 0.0367, "mean_absolute_difference_as_percent_of_the_mean_size": 2.3, "mean_absolute_difference_in_changes_between_members_as_percent_of_their_mean_size": 2.7}, "CCSD(T) against ωB97M-V": {"on_each_member's_sign": {"agree": 3, "disagree": 0}, "on_each_pair's_order": {"agree": 3, "disagree": 0}, "mean_difference": 0.0267, "mean_absolute_difference_as_percent_of_the_mean_size": 2.5, "mean_absolute_difference_in_changes_between_members_as_percent_of_their_mean_size": 6.0}}}]}